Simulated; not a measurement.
{"material": "Gd₃Si₅ on InAlP₂(110)", "family": "semiconductors under one contact", "design": {"semiconductor": "InAlP2", "face": "(110)", "contact": "Gd3Si5"}, "name": "Gd₃Si₅ on InAlP₂(110)", "semiconductor": "InAlP2", "semiconductor_face": "(110)", "contact": "Gd3Si5", "contact_structure": "AlB₂ type with ordered vacancies", "contact_space_group": "P-62m", "spin": "none, so any magnetic order is left out", "terminating_element": null, "segregated_element": null, "method": "Periodic cells of alternating semiconductor and contact, each with two interfaces and its own orientation of the contact, which takes the strain. The learned potential PET-MAD chose each cell's endings and arrangement. Our DFT code then relaxed all but the semiconductor's middle in r²SCAN (PAW, 480 eV). A barrier joins r²SCAN's Fermi level to the bulk's HSE06 band edges through the electrostatic potential in that middle, with spin–orbit coupling in the valence edge. It and the interface energy are means of the cell's two interfaces. The interface energy is against the bulk semiconductor and the strained contact, whose strain energy is the learned potential's, at the chemical potentials given, which are in the middle of any range that is left free, and against the pure element for any added atoms. That with no reservoir has each cell at the potentials that favour it least, of those that the two crystals allow with the difference between the two mixed elements held as given. A relaxation has settled once its forces are under 0.12 eV/Å and the next step promises under 0.03 eV, or once they are under 0.35 eV/Å and two steps have gained under 0.03 eV.", "check_against_measurements": {"summary": "The calculated electron barriers were compared with 84 published values, for cleanly laid metals and a few silicides on 16 semiconductors, and their difference between two semiconductors under one contact was 0.42 eV off (root mean square), or 0.38 eV without two partly finished cases. Diamond, SiC, GaN and ZnO were then set aside, as their barriers had been 0.6 to 1.2 eV off in separate checks of changing the contact, and on the other eleven it was 0.30 eV off, against 0.58 eV for predicting none, with barriers that were 0.16 eV too low on average, and nearly 0.4 eV on ZnS, ZnTe and CdTe. The difference between two contacts on one III–V crystal was worse than predicting none, and so was that between two nitrides or other such compounds on Si or Ge. On Ge, counting a later comparison, six of the seven contacts that were calculated under 0.35 eV measure 0.49 to 0.60. The ordered alloys, InAs, GaSb, AlSb, AlP, BP, BAs, BeTe, CdSe, the polar faces of CdS, compound contacts on any of these but Si and Ge, hole barriers, interface energies and the effect of changing the face are unchecked.", "properties": {"electron barrier": {"bar": "missed, with an error in a change of 0.42 eV, against a bar of 0.40 and 1.50 for predicting no change, once two partly finished cases are counted", "least_change_taken_as_resolved": "0.45 eV"}}, "failed": {"a barrier's change between two contacts on one III–V crystal": "an error in a change of 0.22 eV, against a bar of 0.40 and 0.17 for predicting no change", "a barrier's change between two nitrides or other such compounds on Si or Ge": "an error in a change of 0.36 eV, against a bar of 0.40 and 0.26 for predicting no change"}}, "known_limit": "Where our DFT code holds a lanthanide's 4f shell in the core, it uses pslibrary's PAW files with an added f projector. That projector was set by agreement with VASP, so a repeat in VASP isn't wholly independent.", "notes": ["with one cell, the barrier is that of the arrangement found, and another search could give a different one", "the 4f electrons of Gd are held in the core, as for a trivalent atom", "every interface is clean and at 0 K; the search lets the outer 3 to 4 Å of each crystal mix, which for a reactive metal can take up most or all of the contact, as that may be only 11 Å thick", "the search is short and can miss the lowest arrangement, and the barriers have no image lowering or band bending", "the k-mesh is shifted to leave out the zone's centre, so states at a band's very edge aren't sampled; a negative barrier means that the Fermi level lies in the band, and its size is rough", "VASP supplied the band edges' small steps from the k-mesh to the true extrema, and the spin–orbit shift", "the learned potential was given Y in place of Gd", "the two mixed elements' chemical potentials differ as the energies of formation of InP and AlP do, or as nearly as the contact allows", "InAlP₂ is an ordered crystal, which stands for the alloy with equal parts"], "electron_barrier_eV": 1.1, "hole_barrier_eV": 1.13, "hse06_band_gap_eV": 2.23, "interface_energy_J_per_m2": 0.06, "interface_energy_with_no_reservoir_J_per_m2": 0.68, "values_are": "means over the cells", "cells_without_a_result": 0, "barrier_standard_error_eV": 0.31, "barrier_standard_error_is": "from the difference between a cell's two interfaces", "chemical_potentials_against_the_elements_eV": {"In": -0.36, "Al": -1.1, "P": -0.36, "Gd": -0.98, "Si": -0.59}, "cells": [{"contact_face": "(11-20)", "contact_strains_percent": [-1.9, -4.1], "area_angstrom2": 91.3, "formula": "Al24Gd26In28P53Si32", "electron_barrier_eV": 1.1, "hole_barrier_eV": 1.13, "interface_energy_J_per_m2": 0.06, "rough_electron_barriers_at_the_semiconductors_upper_and_lower_faces_from_the_field_in_its_middle_eV": [0.8, 1.41], "k_mesh": [4, 2, 1], "largest_force_eV_per_angstrom": 0.086, "relaxation_settled": true, "thickest_mixed_layer_angstrom": 0.0, "contact_atoms": 58, "contact_atoms_over_3.6_angstrom_from_the_semiconductors": 39, "structure_from_the_learned_potential": {"lattice_angstrom": [[8.024, 0.0, 0.0], [0.0, 11.384, 0.0], [-4.032, 1.167, 39.564]], "species": ["Si", "Si", "Si", "Si", "Si", "Si", "Si", "Si", "Si", "Si", "Gd", "Gd", "Gd", "Gd", "Gd", "Gd", "P", "In", "P", "P", "In", "In", "In", "P", "P", "P", "P", "P", "Al", "Al", "P", "Al", "Al", "In", "In", "In", "In", "P", "P", "P", "P", "Al", "P", "Al", "P", "Al", "P", "Al", "P", "In", "In", "In", "In", "P", "P", "P", "P", "Al", "P", "Al", "P", "Al", "P", "Al", "P", "In", "In", "In", "In", "P", "P", "P", "P", "Al", "P", "Al", "P", "Al", "P", "Al", "P", "In", "In", "In", "In", "P", "P", "P", "P", "Al", "P", "Al", "P", "Al", "P", "Al", "P", "P", "P", "P", "P", "In", "In", "In", "In", "Al", "Al", "Al", "Al", "P", "P", "P", "P", "P", "P", "P", "P", "In", "In", "In", "In", "Gd", "Gd", "Gd", "Gd", "Gd", "Gd", "Gd", "Gd", "Si", "Si", "Si", "Si", "Si", "Si", "Si", "Si", "Si", "Si", "Si", "Si", "Gd", "Gd", "Gd", "Gd", "Gd", "Gd", "Si", "Si", "Si", "Si", "Si", "Si", "Si", "Si", "Si", "Si", "Gd", "Gd", "Gd", "Gd", "Gd", "Gd"], "cartesian_positions_angstrom": [[2.013, 2.961, -17.256], [6.023, 2.913, -16.859], [6.024, 10.457, -16.655], [2.014, 10.247, -16.606], [2.015, 6.92, -16.569], [2.015, 1.104, -15.842], [2.013, 4.763, -15.629], [6.024, 4.921, -15.624], [6.025, 1.056, -15.348], [6.028, 8.494, -15.264], [4.007, 2.966, -14.614], [0.02, 2.968, -14.616], [0.055, 10.6, -14.488], [3.97, 10.598, -14.489], [3.984, 6.547, -14.381], [0.045, 6.546, -14.38], [2.014, 1.106, -13.614], [2.018, 8.381, -12.322], [4.05, 4.557, -12.173], [7.998, 4.554, -12.173], [6.025, 2.815, -12.143], [6.028, 8.591, -12.117], [2.013, 3.094, -11.79], [0.054, 10.02, -11.855], [3.98, 10.023, -11.856], [6.027, 6.962, -10.11], [2.013, 6.983, -10.122], [6.024, 1.307, -10.058], [0.012, 5.687, -10.064], [4.015, 5.69, -10.063], [2.014, 1.312, -9.999], [-0.001, 11.376, -9.962], [4.026, 11.374, -9.959], [2.01, 8.505, -8.076], [6.021, 8.515, -8.066], [6.022, 2.846, -8.035], [2.009, 2.874, -7.987], [8.021, 4.41, -8.039], [4.023, 4.41, -8.04], [4.012, 10.071, -7.981], [0.008, 10.072, -7.985], [0.0, 0.0, -6.018], [6.018, 6.986, -6.018], [0.0, 5.692, -6.018], [6.018, 1.294, -6.018], [4.012, 0.0, -6.018], [2.006, 6.986, -6.018], [4.012, 5.692, -6.018], [2.006, 1.294, -6.018], [6.018, 8.538, -4.012], [6.018, 2.846, -4.012], [2.006, 8.538, -4.012], [2.006, 2.846, -4.012], [0.0, 10.09, -4.012], [0.0, 4.398, -4.012], [4.012, 10.09, -4.012], [4.012, 4.398, -4.012], [0.0, 0.0, -2.006], [6.018, 6.986, -2.006], [0.0, 5.692, -2.006], [6.018, 1.294, -2.006], [4.012, 0.0, -2.006], [2.006, 6.986, -2.006], [4.012, 5.692, -2.006], [2.006, 1.294, -2.006], [6.018, 8.538, 0.0], [6.018, 2.846, 0.0], [2.006, 8.538, 0.0], [2.006, 2.846, 0.0], [0.0, 10.09, 0.0], [0.0, 4.398, 0.0], [4.012, 10.09, 0.0], [4.012, 4.398, 0.0], [0.0, 0.0, 2.006], [6.018, 6.986, 2.006], [0.0, 5.692, 2.006], [6.018, 1.294, 2.006], [4.012, 0.0, 2.006], [2.006, 6.986, 2.006], [4.012, 5.692, 2.006], [2.006, 1.294, 2.006], [6.018, 8.538, 4.012], [6.018, 2.846, 4.012], [2.006, 8.538, 4.012], [2.006, 2.846, 4.012], [0.0, 10.09, 4.012], [0.0, 4.398, 4.012], [4.012, 10.09, 4.012], [4.012, 4.398, 4.012], [0.0, 0.0, 6.018], [6.018, 6.986, 6.018], [0.0, 5.692, 6.018], [6.018, 1.294, 6.018], [4.012, 0.0, 6.018], [2.006, 6.986, 6.018], [4.012, 5.692, 6.018], [2.006, 1.294, 6.018], [4.006, 10.067, 7.975], [-0.006, 10.067, 7.975], [4.008, 4.381, 8.035], [-0.003, 4.381, 8.035], [2.002, 2.846, 8.023], [6.014, 2.848, 8.021], [1.999, 8.523, 8.049], [6.011, 8.523, 8.049], [4.005, 11.361, 9.932], [-0.005, 11.36, 9.933], [4.003, 5.703, 10.023], [8.015, 5.703, 10.023], [1.998, 6.982, 10.029], [6.01, 6.981, 10.029], [6.011, 1.352, 10.116], [1.999, 1.352, 10.119], [4.011, 9.862, 11.861], [-0.001, 9.862, 11.862], [4.0, 4.766, 12.204], [-0.012, 4.767, 12.204], [1.994, 3.214, 12.379], [6.007, 3.214, 12.369], [2.019, 7.887, 12.429], [6.029, 7.886, 12.427], [6.014, 11.523, 12.559], [2.002, 11.521, 12.562], [4.01, 9.671, 14.797], [-0.019, 9.672, 14.798], [4.006, 6.045, 14.751], [-0.022, 6.045, 14.751], [4.008, 2.306, 14.798], [-0.018, 2.306, 14.799], [6.004, 11.691, 15.461], [1.993, 11.688, 15.462], [1.994, 7.872, 15.801], [6.005, 7.872, 15.852], [6.005, 4.163, 15.769], [1.993, 4.165, 15.737], [1.992, 9.868, 17.015], [6.004, 9.88, 17.047], [6.004, 6.003, 17.228], [1.992, 6.008, 17.178], [6.006, 2.148, 17.069], [1.995, 2.154, 17.03], [3.997, 4.088, 18.118], [-0.01, 4.087, 18.118], [3.991, 7.879, 18.273], [-0.005, 7.879, 18.272], [4.005, 0.346, 18.241], [-0.016, 0.346, 18.242], [6.006, 9.79, 19.394], [1.993, 9.778, 19.338], [6.004, 2.544, 19.545], [1.994, 2.466, 19.448], [6.006, 5.608, 19.614], [1.994, 5.706, 19.54], [6.003, 11.769, 20.57], [1.994, 11.739, 20.515], [6.003, 7.801, 20.578], [1.993, 7.841, 20.622], [3.949, 9.77, 21.688], [0.037, 9.771, 21.685], [3.949, 2.173, 21.674], [0.036, 2.171, 21.67], [3.968, 6.03, 21.709], [0.018, 6.032, 21.708]]}, "structure_relaxed_in_r2scan": {"lattice_angstrom": [[8.024, 0.0, 0.0], [0.0, 11.384, 0.0], [-4.027, 1.113, 39.665]], "species": ["Si", "Si", "Si", "Si", "Si", "Si", "Si", "Si", "Si", "Si", "Gd", "Gd", "Gd", "Gd", "Gd", "Gd", "P", "In", "P", "P", "In", "In", "In", "P", "P", "P", "P", "P", "Al", "Al", "P", "Al", "Al", "In", "In", "In", "In", "P", "P", "P", "P", "Al", "P", "Al", "P", "Al", "P", "Al", "P", "In", "In", "In", "In", "P", "P", "P", "P", "Al", "P", "Al", "P", "Al", "P", "Al", "P", "In", "In", "In", "In", "P", "P", "P", "P", "Al", "P", "Al", "P", "Al", "P", "Al", "P", "In", "In", "In", "In", "P", "P", "P", "P", "Al", "P", "Al", "P", "Al", "P", "Al", "P", "P", "P", "P", "P", "In", "In", "In", "In", "Al", "Al", "Al", "Al", "P", "P", "P", "P", "P", "P", "P", "P", "In", "In", "In", "In", "Gd", "Gd", "Gd", "Gd", "Gd", "Gd", "Gd", "Gd", "Si", "Si", "Si", "Si", "Si", "Si", "Si", "Si", "Si", "Si", "Si", "Si", "Gd", "Gd", "Gd", "Gd", "Gd", "Gd", "Si", "Si", "Si", "Si", "Si", "Si", "Si", "Si", "Si", "Si", "Gd", "Gd", "Gd", "Gd", "Gd", "Gd"], "cartesian_positions_angstrom": [[2.011, 3.053, -17.23], [6.023, 2.987, -16.919], [6.023, 10.519, -16.79], [2.011, 10.435, -16.745], [2.011, 6.953, -16.65], [2.011, 1.196, -15.843], [2.011, 4.84, -15.64], [6.023, 4.99, -15.689], [6.023, 1.089, -15.502], [6.023, 8.552, -15.488], [4.031, 3.015, -14.607], [-0.009, 3.015, -14.606], [0.046, 10.629, -14.549], [3.977, 10.629, -14.548], [4.017, 6.641, -14.356], [0.004, 6.641, -14.355], [2.011, 1.153, -13.602], [2.011, 8.426, -12.301], [4.057, 4.579, -12.137], [7.988, 4.579, -12.137], [6.022, 2.84, -12.122], [6.023, 8.289, -12.183], [2.011, 3.133, -11.754], [-0.048, 9.926, -11.916], [4.069, 9.925, -11.915], [6.021, 6.941, -9.986], [2.009, 6.983, -10.112], [6.022, 1.297, -10.088], [-0.0, 5.69, -10.01], [4.018, 5.689, -10.01], [2.009, 1.268, -10.045], [-0.019, 11.331, -10.027], [4.038, 11.332, -10.027], [2.008, 8.512, -8.082], [6.02, 8.543, -8.041], [6.02, 2.83, -8.052], [2.008, 2.823, -8.015], [8.033, 4.372, -8.018], [4.006, 4.372, -8.018], [4.006, 10.083, -7.998], [0.009, 10.083, -7.998], [0.0, 0.0, -6.018], [6.018, 6.986, -6.018], [0.0, 5.692, -6.018], [6.018, 1.294, -6.018], [4.012, 0.0, -6.018], [2.006, 6.986, -6.018], [4.012, 5.692, -6.018], [2.006, 1.294, -6.018], [6.018, 8.538, -4.012], [6.018, 2.846, -4.012], [2.006, 8.538, -4.012], [2.006, 2.846, -4.012], [0.0, 10.09, -4.012], [0.0, 4.398, -4.012], [4.012, 10.09, -4.012], [4.012, 4.398, -4.012], [0.0, 0.0, -2.006], [6.018, 6.986, -2.006], [0.0, 5.692, -2.006], [6.018, 1.294, -2.006], [4.012, 0.0, -2.006], [2.006, 6.986, -2.006], [4.012, 5.692, -2.006], [2.006, 1.294, -2.006], [6.018, 8.538, 0.0], [6.018, 2.846, 0.0], [2.006, 8.538, 0.0], [2.006, 2.846, 0.0], [0.0, 10.09, 0.0], [0.0, 4.398, 0.0], [4.012, 10.09, 0.0], [4.012, 4.398, 0.0], [0.0, 0.0, 2.006], [6.018, 6.986, 2.006], [0.0, 5.692, 2.006], [6.018, 1.294, 2.006], [4.012, 0.0, 2.006], [2.006, 6.986, 2.006], [4.012, 5.692, 2.006], [2.006, 1.294, 2.006], [6.018, 8.538, 4.012], [6.018, 2.846, 4.012], [2.006, 8.538, 4.012], [2.006, 2.846, 4.012], [0.0, 10.09, 4.012], [0.0, 4.398, 4.012], [4.012, 10.09, 4.012], [4.012, 4.398, 4.012], [0.0, 0.0, 6.018], [6.018, 6.986, 6.018], [0.0, 5.692, 6.018], [6.018, 1.294, 6.018], [4.012, 0.0, 6.018], [2.006, 6.986, 6.018], [4.012, 5.692, 6.018], [2.006, 1.294, 6.018], [4.01, 10.062, 7.977], [-0.002, 10.062, 7.977], [4.009, 4.392, 8.041], [-0.001, 4.392, 8.041], [2.004, 2.863, 8.006], [6.016, 2.865, 8.004], [2.004, 8.512, 8.062], [6.016, 8.512, 8.061], [4.008, 11.367, 9.928], [-0.003, 11.367, 9.928], [4.005, 5.69, 10.052], [8.02, 5.69, 10.052], [2.001, 6.97, 10.056], [6.013, 6.965, 10.05], [6.014, 1.356, 10.087], [2.003, 1.354, 10.088], [4.013, 9.845, 11.834], [-0.006, 9.845, 11.834], [4.002, 4.717, 12.219], [-0.004, 4.717, 12.219], [1.998, 3.151, 12.311], [6.011, 3.159, 12.308], [2.012, 7.942, 12.45], [6.023, 7.943, 12.436], [6.014, 11.494, 12.56], [2.002, 11.487, 12.566], [4.008, 9.649, 14.793], [-0.015, 9.649, 14.793], [4.013, 6.036, 14.774], [-0.021, 6.036, 14.775], [4.009, 2.306, 14.762], [-0.014, 2.306, 14.762], [6.008, 11.683, 15.55], [1.997, 11.677, 15.53], [1.996, 7.869, 15.811], [6.008, 7.853, 15.846], [6.009, 4.16, 15.788], [1.997, 4.15, 15.76], [1.996, 9.837, 17.024], [6.008, 9.83, 17.042], [6.008, 6.005, 17.227], [1.996, 6.016, 17.162], [6.008, 2.161, 17.056], [1.996, 2.147, 17.032], [3.994, 4.104, 18.12], [-0.002, 4.104, 18.12], [3.994, 7.883, 18.273], [-0.003, 7.883, 18.273], [4.008, 0.321, 18.189], [-0.016, 0.321, 18.189], [6.007, 9.779, 19.395], [1.996, 9.772, 19.371], [6.008, 2.496, 19.496], [1.996, 2.446, 19.431], [6.008, 5.604, 19.653], [1.996, 5.776, 19.535], [6.007, 11.761, 20.538], [1.996, 11.754, 20.492], [6.008, 7.813, 20.597], [1.996, 7.859, 20.672], [3.967, 9.8, 21.678], [0.024, 9.8, 21.678], [3.965, 2.188, 21.682], [0.026, 2.188, 21.683], [3.977, 6.055, 21.742], [0.015, 6.055, 21.742]]}}], "notes_on_the_results": {"notes": ["the search could add or remove atoms at the chemical potentials given, as if from a reservoir, and the interface energy includes what that gained; had the two crystals been their only source, with pure elements left over or the alloy's proportions shifted, the same cells would give 0.68 J/m², or less if those elements reacted in turn"]}, "run_times": ["structure search with the learned potential PET-MAD (163 atoms): 821 s on 16 vCPUs (AMD EPYC).", "r²SCAN relaxation in our DFT code (163 atoms): 1,102 s on 16 vCPUs (AMD EPYC).", "r²SCAN single point in our DFT code (163 atoms): 850 s on 16 vCPUs (Intel Xeon)."]}